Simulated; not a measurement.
{"formula": "Li3At2Cl", "space_group": "Imm2", "property": "effective masses", "method": {"name": "r²SCAN+rVV10 without spin–orbit coupling or phonons, as the bare bands' conductivity masses, averaged over each edge's carriers at 300 K", "program": "The DFT code and BoltzTraP2 26.3.1", "known_error": "Without spin–orbit coupling, masses in compounds of Tl, Pb, Bi, Po or At can be far off, and in our tests on two lead chalcogenides were about four times the measured ones or more."}, "notes": ["A carrier's mass is the harmonic mean over directions.", "The distance to the next band is the least at one k-point, among the states within 0.1 eV of the edge.", "Spin–orbit coupling on its heavy atoms can change the masses markedly.", "Coordinates of k are in the reciprocal axes of the conventional cell.", "The remaining notes are on the crystal's structure and ground state.", "Nearly all the compounds of At from which the hull is built are copies of like elements' compounds, so a missing competing phase is likelier than usual.", "Spin–orbit coupling, left out unless a result names it, is strong in At. In our r²SCAN tests it raised four astatides' formation energies by 0.2 eV per At atom, lowered KAtF₄'s by as much, and narrowed the astatides' gaps by up to 0.9 eV.", "The gap in r²SCAN+rVV10 is typically 20 to 30% too narrow, by our tests.", "With spin–orbit coupling a gap in r²SCAN+rVV10 is usually too narrow, so it needn't be nearer the real one than the gap without."], "caution": "Some of these results are doubtful; see the notes after them.", "structure": {"cell": {"a": 4.415, "b": 13.35, "c": 6.019}, "sites": [["Li", "2a", 0, 0, 0], ["Li", "4d", 0, 0.3543, 0.1016], ["At", "4d", 0, 0.1617, 0.3116], ["Cl", "2b", 0, 0.5, 0.3215]], "relaxed_in": "r²SCAN+rVV10", "starting_structure": "a guess, made by putting other elements into another crystal's structure, with its cell estimated from like compounds, by learned potentials and a fit to DFT's volumes"}, "values": {"electron_mass_mₑ": 0.33, "electron_masses_by_direction_mₑ": {"along c": 0.31, "along b": 0.33, "along a": 0.35}, "electron_density_of_states_mass_mₑ": 0.32, "effective_density_of_conduction_states_at_300_K_per_cm3": 4.6e+18, "conduction_bottom_at": "Γ", "distance_to_the_next_conduction_band_eV": 1.53, "hole_mass_mₑ": 0.91, "hole_masses_by_direction_mₑ": {"along a": 0.37, "along c": 2.7, "along b": 4.6}, "hole_density_of_states_mass_mₑ": 1.6, "effective_density_of_valence_states_at_300_K_per_cm3": 5e+19, "valence_top_at": "zone-boundary point k = (0, 1, 0)", "distance_to_the_next_valence_band_eV": 0.4}, "ground_state": {"method": "r²SCAN+rVV10", "program": "dft", "energy_above_hull_meV_per_atom": 37, "magnetic_order": "none"}, "notes_on_the_results": {"notes": ["With spin–orbit coupling the valence top is at Γ, so the holes' masses may differ from these."]}, "run_times": {"this_property": ["r²SCAN+rVV10 single point with band energies, 2 runs (6 atoms, 48 k-points): 41 s (bands at 65 k-points) and 42 s (bands at 49 k-points) on 4 vCPUs (Intel Xeon).", "r²SCAN+rVV10 single point with band energies, 4 runs (6 atoms, 48 k-points): from 15 s (bands at 152 k-points) to 33 s (bands at 320 k-points) on 16 vCPUs (Intel Xeon), summing to 1.8 min.", "BoltzTraP2, band interpolation and Boltzmann transport (6 atoms, 4 bands, 486 irreducible k-points): 17 s on 4 vCPUs (AMD EPYC).", "Together these used 35 vCPU-minutes."]}}